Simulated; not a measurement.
{"formula": "Cs2Ca2Si3O9", "space_group": "Pc", "property": "refractive index and optical absorption", "method": {"name": "r²SCAN by independent particles, moved to HSE06's gap, without excitons, local fields, phonons or spin–orbit coupling", "program": "dft", "known_error": "In our tests on 54 crystals with direct gaps over 1.2 eV, it missed the refractive index measured below the gap by 3% on average, while Abbe numbers were about a quarter too high, and absorption near the edge was often only half the measured."}, "notes": ["The remaining notes are on the crystal's structure and ground state.", "The gap in r²SCAN is typically 20 to 30% too narrow, by our tests."], "values": {"refractive_index_at_long_wavelengths": 1.62, "electronic_permittivity": 2.62, "refractive_index_at_589_nm": 1.63, "birefringence_at_long_wavelengths": 0.007, "birefringence_at_589_nm": 0.007, "abbe_number": 62, "onset_of_direct_absorption_at_1_per_μm_eV": 6.69, "onset_above_band_gap_eV": 0.69, "onset_of_direct_absorption_at_10_per_μm_eV": 7.58, "direct_absorption_at_589_nm_per_μm": 0, "efficiency_of_an_ideal_solar_cell_0.5_μm_thick_by_direct_absorption_percent": 0.0}, "structure": {"cell": {"a": 6.654, "b": 7.52, "c": 12.297, "beta": 119.56}, "sites": [["Cs", "2a", 0, 0.1031, 0], ["Cs", "2a", 0.3901, 0.1591, 0.3739], ["Ca", "2a", 0.4391, 0.3376, 0.689], ["Ca", "2a", 0.9133, 0.4371, 0.4161], ["Si", "2a", 0.4398, 0.3572, 0.9569], ["Si", "2a", 0.6808, 0.0785, 0.1832], ["Si", "2a", 0.9866, 0.2546, 0.7175], ["O", "2a", 0.039, 0.3258, 0.611], ["O", "2a", 0.2422, 0.2266, 0.8459], ["O", "2a", 0.3134, 0.4907, 0.0071], ["O", "2a", 0.4656, 0.0446, 0.6588], ["O", "2a", 0.5737, 0.4498, 0.8925], ["O", "2a", 0.6109, 0.2124, 0.0626], ["O", "2a", 0.7937, 0.1868, 0.3118], ["O", "2a", 0.8251, 0.3704, 0.7525], ["O", "2a", 0.8855, 0.0486, 0.6819]], "relaxed_in": "r²SCAN", "starting_structure": "a guess, made by putting other elements into another crystal's structure, and relaxing or resizing it with learned potentials"}, "ground_state": {"method": "r²SCAN", "program": "dft", "energy_above_hull_meV_per_atom": 0, "magnetic_order": "none"}, "notes_on_the_results": {"notes": ["Every transition is moved up by 0.99 eV, which makes the least direct gap 6.00 eV, as in HSE06. That is also its band gap, to within 0.02 eV.", "The transition across r²SCAN's least direct gap, at Γ, is weak: its Kane energy 2|p|²/m is 0.01 eV, as a mean over polarisations. The first transition at that point whose mean Kane energy is 1 eV or more lies 1.01 eV higher.", "Direct absorption that is under 1 per μm, but can still matter in a thick piece, begins at the least direct gap of 6.00 eV.", "Some polarisation reaches 1 per μm at 6.64 eV, and at 6.89 eV all of them do, a spread of 0.24 eV. The first polarisation lies nearly perpendicular to the bc plane and the last at 17° from c, 79° apart.", "Up to 13 eV, the mean ε₂, smoothed by 0.1 eV, has a peak of 2.5 at 10.2 eV.", "The onsets share the error of HSE06's gap. In our tests on crystals other than halides to which it gave 4 to 6 eV, HSE06 missed 14 measured band gaps by 0.4 eV on average, nearly always too narrow, and 28 edges of absorption by as much, either way."]}, "run_times": {"this_property": ["HSE06 single point with band energies (32 atoms, 12 k-points, bands at 6 k-points): 36 s on 16 vCPUs (Intel Xeon).", "r²SCAN single point with independent-particle optics (32 atoms, 36 k-points, 18-point k-mesh for the optics, 232 bands, k·p interpolation between the k-points): 24 s on 16 vCPUs (AMD EPYC).", "r²SCAN single point with independent-particle optics (32 atoms, 36 k-points, 1 k-point for the optics, 86 empty bands): 36 s on 16 vCPUs (Intel Xeon).", "Together these used 26 vCPU-minutes."]}}